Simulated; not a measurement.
{"material": "CuZn(110) on PtSi(111) (MnP structure)", "family": "metal films on silicides and a germanide", "design": {"metal": "CuZn(110)", "substrate": "PtSi(111)"}, "interface": "CuZn(110) on PtSi(111) (MnP structure)", "metal_structure": "caesium chloride", "model": "A clean film on a clean face, at 0 K. It is strained to a common cell with at least six of its atoms to a layer, and never to a smaller one or a multiple of that, even where the two lattices match, so it usually meets the face at many different sites. The work of adhesion is the work to part them, or twice the metal's surface energy if that is less. The contact angle follows from it by the Young–Dupré equation.", "method": "r²SCAN+rVV10 with PAW at 450 eV, in the DFT code. The learned potential PET-MAD searched for the face's reconstruction and the film's placing, and DFT relaxed the lowest that it found, with the ceramic's lower half held and the film's outer layers rigid. There is no dipole correction. Each material's crystal and surface energy, and an insulator's band edges, were calculated once beforehand, and aren't among this design's timed runs.", "check_against_measurements": {"summary": "No measurement of wetting was found for these crystals, so the values are unchecked. On insulating oxides and halides, the same method's changes were 0.73 J/m² off, against 0.84 for predicting none.", "properties": {}}, "warnings": ["The film is perfectly ordered, and none of its elements is let gather at a face. Its contact angle is only formal."], "work_of_adhesion_J_per_m2": 2.55, "work_to_part_J_per_m2": 2.55, "work_to_part_before_sides_relax_J_per_m2": 2.98, "work_to_part_by_PET_MAD_J_per_m2": 2.02, "given_back_as_sides_relax_J_per_m2": {"film": 0.28, "ceramic": 0.15}, "contact_angle_degrees": 55, "metal_surface_energy_J_per_m2": 1.61, "ceramic_surface_energy_mean_of_both_faces_J_per_m2": 1.62, "first_layer_above_highest_ceramic_atom_angstrom": 1.75, "first_layer_to_nearest_ceramic_atom": {"Cu–Pt": {"least_angstrom": 2.6, "mean_angstrom": 2.95, "film_atoms": 11, "film_atoms_near_the_least": 9, "near_means_within_angstrom": 0.35}, "Cu–Si": {"least_angstrom": 2.31, "mean_angstrom": 2.55, "film_atoms": 11, "film_atoms_near_the_least": 9, "near_means_within_angstrom": 0.35}, "Zn–Pt": {"least_angstrom": 2.43, "mean_angstrom": 2.66, "film_atoms": 11, "film_atoms_near_the_least": 9, "near_means_within_angstrom": 0.35}, "Zn–Si": {"least_angstrom": 2.61, "mean_angstrom": 2.87, "film_atoms": 11, "film_atoms_near_the_least": 7, "near_means_within_angstrom": 0.35}}, "in_the_top_angstrom_of_a_cell_of_the_bare_face": "3 Pt and 3 Si", "area_angstrom2": 133.1, "film_principal_strains": [0.0486, -0.0342], "angle_as_laid_between_film_shortest_in_plane_bond_and_face_shortest_repeat_degrees": 13.4, "k_mesh": [4, 2, 1], "crystals": ["PtSi is indexed in Pnma, with a = 5.602 Å, b = 3.598 Å, c = 5.934 Å, as DFT relaxed it. It started from the Crystallography Open Database's entry 2106969, which PET-MAD relaxed first.", "CuZn is indexed in Pm-3m, with a = 2.906 Å, as DFT relaxed it. It started from the Crystallography Open Database's entry 9008814, which PET-MAD relaxed first."], "structure_relaxed_by_PET_MAD": {"cell_angstrom": [[-1.945, 6.662, 0.0], [-18.03, -6.662, 0.0], [0.0, 0.0, 28.564]], "elements": ["Pt", "Pt", "Pt", "Si", "Si", "Si", "Pt", "Pt", "Pt", "Si", "Si", "Si", "Si", "Si", "Si", "Pt", "Pt", "Pt", "Si", "Si", "Si", "Pt", "Pt", "Pt", "Pt", "Pt", "Pt", "Si", "Si", "Si", "Pt", "Pt", "Pt", "Si", "Si", "Si", "Si", "Si", "Si", "Pt", "Pt", "Pt", "Si", "Si", "Si", "Pt", "Pt", "Pt", "Pt", "Pt", "Pt", "Si", "Si", "Si", "Pt", "Pt", "Pt", "Si", "Si", "Si", "Si", "Si", "Si", "Pt", "Pt", "Pt", "Si", "Si", "Si", "Pt", "Pt", "Pt", "Pt", "Pt", "Pt", "Si", "Si", "Si", "Pt", "Pt", "Pt", "Si", "Si", "Si", "Si", "Si", "Si", "Pt", "Pt", "Pt", "Si", "Si", "Si", "Pt", "Pt", "Pt", "Zn", "Zn", "Zn", "Zn", "Zn", "Zn", "Zn", "Zn", "Zn", "Zn", "Zn", "Cu", "Cu", "Cu", "Cu", "Cu", "Cu", "Cu", "Cu", "Cu", "Cu", "Cu", "Zn", "Zn", "Zn", "Zn", "Zn", "Zn", "Zn", "Zn", "Zn", "Zn", "Zn", "Cu", "Cu", "Cu", "Cu", "Cu", "Cu", "Cu", "Cu", "Cu", "Cu", "Cu", "Zn", "Zn", "Zn", "Zn", "Zn", "Zn", "Zn", "Zn", "Zn", "Zn", "Zn", "Cu", "Cu", "Cu", "Cu", "Cu", "Cu", "Cu", "Cu", "Cu", "Cu", "Cu", "Zn", "Zn", "Zn", "Zn", "Zn", "Zn", "Zn", "Zn", "Zn", "Zn", "Zn", "Cu", "Cu", "Cu", "Cu", "Cu", "Cu", "Cu", "Cu", "Cu", "Cu", "Cu"], "positions_angstrom": [[-11.663, -0.172, 5.5], [-5.005, -0.172, 5.5], [-18.321, -0.172, 5.5], [-7.315, -0.718, 5.728], [-2.602, 5.944, 5.728], [-13.974, -0.718, 5.728], [-9.111, 0.935, 6.179], [-2.453, 0.935, 6.179], [-15.769, 0.935, 6.179], [-7.456, 2.681, 6.113], [-0.798, 2.681, 6.113], [-12.17, -3.981, 6.113], [-11.719, 2.088, 5.836], [-5.06, 2.088, 5.836], [-16.432, -4.574, 5.836], [-8.134, -2.954, 6.345], [-3.42, 3.707, 6.345], [-14.792, -2.954, 6.345], [-9.911, -1.38, 6.524], [-5.198, 5.281, 6.524], [-16.57, -1.38, 6.524], [-12.407, -1.968, 7.447], [-5.748, -1.968, 7.447], [-19.065, -1.968, 7.447], [-13.368, 0.835, 7.76], [-6.71, 0.835, 7.76], [-18.082, -5.827, 7.76], [-9.189, 0.504, 8.471], [-2.531, 0.504, 8.471], [-15.848, 0.504, 8.471], [-11.014, 2.1, 8.751], [-4.355, 2.1, 8.751], [-15.727, -4.562, 8.751], [-7.586, -2.668, 8.802], [-2.872, 3.994, 8.802], [-14.244, -2.668, 8.802], [-11.569, -3.721, 8.902], [-6.855, 2.941, 8.902], [-18.227, -3.721, 8.902], [-10.061, -1.806, 9.015], [-5.347, 4.856, 9.015], [-16.719, -1.806, 9.015], [-11.854, -0.194, 9.291], [-5.196, -0.194, 9.291], [-18.512, -0.194, 9.291], [-7.732, -0.575, 10.049], [-3.018, 6.087, 10.049], [-14.39, -0.575, 10.049], [-8.64, 2.148, 10.417], [-2.015, 2.152, 10.442], [-13.363, -4.511, 10.393], [-11.148, 1.77, 11.169], [-4.462, 1.793, 11.197], [-15.864, -4.919, 11.177], [-10.994, -3.252, 11.418], [-6.24, 3.436, 11.373], [-17.65, -3.28, 11.368], [-9.499, -1.329, 11.548], [-4.777, 5.418, 11.61], [-16.167, -1.332, 11.574], [-6.8, -2.373, 11.55], [-2.14, 4.277, 11.604], [-13.507, -2.392, 11.574], [-12.0, -0.543, 11.71], [-5.301, -0.508, 11.667], [-18.633, -0.548, 11.661], [-7.113, 1.138, 12.047], [-0.505, 1.071, 12.046], [-13.83, 1.076, 12.005], [-9.657, 0.743, 12.79], [-3.063, 0.823, 12.9], [-16.321, 0.746, 12.791], [-8.544, -3.105, 12.986], [-3.925, 3.724, 13.102], [-15.278, -3.088, 13.019], [-11.153, -3.605, 13.829], [-6.431, 3.179, 13.799], [-17.74, -3.638, 13.806], [-6.198, -1.831, 14.11], [-1.422, 4.683, 14.127], [-12.848, -1.962, 14.244], [-11.17, -0.31, 14.502], [-4.515, -0.312, 14.731], [-17.736, -0.55, 14.861], [-8.651, -1.028, 14.25], [-4.07, 5.591, 14.664], [-15.415, -1.167, 14.506], [-7.321, 0.94, 14.466], [-0.611, 0.798, 14.448], [-13.933, 0.742, 14.402], [-9.083, 2.603, 14.836], [-2.345, 2.482, 14.783], [-13.692, -4.265, 14.631], [-11.439, 1.948, 15.064], [-4.741, 2.025, 15.043], [-16.003, -4.876, 14.966], [-12.125, -2.638, 16.793], [-13.849, -0.723, 16.696], [-16.879, -3.792, 16.975], [-15.856, 1.159, 16.932], [-18.886, -2.099, 16.805], [-21.547, -5.306, 17.12], [-20.936, -0.338, 16.91], [-23.871, -3.506, 17.006], [-26.499, -6.981, 16.746], [-26.091, -1.905, 16.764], [-10.699, 2.655, 17.28], [-10.02, -2.133, 15.742], [-11.079, -0.086, 16.955], [-14.563, -3.101, 16.521], [-13.224, 1.623, 16.982], [-16.382, -1.355, 16.8], [-19.223, -4.58, 16.888], [-18.381, 0.335, 17.088], [-21.391, -2.818, 16.675], [-24.093, -6.045, 16.866], [-23.429, -1.104, 16.783], [-26.265, -4.437, 16.969], [-9.73, -1.156, 18.878], [-11.981, 0.923, 19.038], [-14.919, -2.163, 18.868], [-14.874, 2.666, 18.847], [-17.041, -0.338, 19.018], [-20.04, -3.444, 18.926], [-17.769, -5.246, 18.96], [-22.258, -1.698, 18.917], [-25.005, -4.751, 19.032], [-22.73, -6.563, 18.969], [-27.378, -2.92, 18.988], [-12.536, 3.276, 18.758], [-12.35, -1.488, 18.946], [-17.295, 2.074, 18.879], [-14.45, 0.261, 18.923], [-17.503, -2.752, 19.009], [-20.187, -5.936, 19.001], [-19.649, -1.006, 18.97], [-22.517, -4.099, 19.076], [-25.222, -7.172, 18.881], [-24.842, -2.302, 18.923], [-9.457, 1.242, 18.935], [-11.119, -2.501, 21.009], [-13.465, -0.684, 21.009], [-16.213, -3.712, 21.009], [-15.811, 1.133, 21.009], [-18.559, -1.896, 21.009], [-21.307, -4.924, 21.009], [-20.906, -0.079, 21.009], [-23.653, -3.107, 21.009], [-26.401, -6.135, 21.009], [-26.0, -1.29, 21.009], [-10.717, 2.344, 21.009], [-8.572, -1.896, 21.009], [-10.918, -0.079, 21.009], [-13.666, -3.107, 21.009], [-13.264, 1.738, 21.009], [-16.012, -1.29, 21.009], [-18.76, -4.318, 21.009], [-18.358, 0.527, 21.009], [-21.106, -2.501, 21.009], [-23.854, -5.529, 21.009], [-23.452, -0.684, 21.009], [-26.2, -3.712, 21.009], [-9.745, -0.987, 23.064], [-12.091, 0.83, 23.064], [-14.839, -2.198, 23.064], [-14.438, 2.647, 23.064], [-17.185, -0.381, 23.064], [-19.933, -3.41, 23.064], [-17.587, -5.226, 23.064], [-22.279, -1.593, 23.064], [-25.027, -4.621, 23.064], [-22.681, -6.438, 23.064], [-27.374, -2.804, 23.064], [-11.89, 3.252, 23.064], [-12.292, -1.593, 23.064], [-16.984, 2.041, 23.064], [-14.638, 0.224, 23.064], [-17.386, -2.804, 23.064], [-20.134, -5.832, 23.064], [-19.732, -0.987, 23.064], [-22.48, -4.015, 23.064], [-25.228, -7.043, 23.064], [-24.826, -2.198, 23.064], [-9.544, 1.435, 23.064]]}, "structure_relaxed_by_DFT": {"cell_angstrom": [[-1.945, 6.662, 0.0], [-18.03, -6.662, 0.0], [0.0, 0.0, 28.564]], "elements": ["Pt", "Pt", "Pt", "Si", "Si", "Si", "Pt", "Pt", "Pt", "Si", "Si", "Si", "Si", "Si", "Si", "Pt", "Pt", "Pt", "Si", "Si", "Si", "Pt", "Pt", "Pt", "Pt", "Pt", "Pt", "Si", "Si", "Si", "Pt", "Pt", "Pt", "Si", "Si", "Si", "Si", "Si", "Si", "Pt", "Pt", "Pt", "Si", "Si", "Si", "Pt", "Pt", "Pt", "Pt", "Pt", "Pt", "Si", "Si", "Si", "Pt", "Pt", "Pt", "Si", "Si", "Si", "Si", "Si", "Si", "Pt", "Pt", "Pt", "Si", "Si", "Si", "Pt", "Pt", "Pt", "Pt", "Pt", "Pt", "Si", "Si", "Si", "Pt", "Pt", "Pt", "Si", "Si", "Si", "Si", "Si", "Si", "Pt", "Pt", "Pt", "Si", "Si", "Si", "Pt", "Pt", "Pt", "Zn", "Zn", "Zn", "Zn", "Zn", "Zn", "Zn", "Zn", "Zn", "Zn", "Zn", "Cu", "Cu", "Cu", "Cu", "Cu", "Cu", "Cu", "Cu", "Cu", "Cu", "Cu", "Zn", "Zn", "Zn", "Zn", "Zn", "Zn", "Zn", "Zn", "Zn", "Zn", "Zn", "Cu", "Cu", "Cu", "Cu", "Cu", "Cu", "Cu", "Cu", "Cu", "Cu", "Cu", "Zn", "Zn", "Zn", "Zn", "Zn", "Zn", "Zn", "Zn", "Zn", "Zn", "Zn", "Cu", "Cu", "Cu", "Cu", "Cu", "Cu", "Cu", "Cu", "Cu", "Cu", "Cu", "Zn", "Zn", "Zn", "Zn", "Zn", "Zn", "Zn", "Zn", "Zn", "Zn", "Zn", "Cu", "Cu", "Cu", "Cu", "Cu", "Cu", "Cu", "Cu", "Cu", "Cu", "Cu"], "positions_angstrom": [[-11.663, -0.172, 5.5], [-5.005, -0.172, 5.5], [-18.321, -0.172, 5.5], [-7.315, -0.718, 5.728], [-2.602, 5.944, 5.728], [-13.974, -0.718, 5.728], [-9.111, 0.935, 6.179], [-2.453, 0.935, 6.179], [-15.769, 0.935, 6.179], [-7.456, 2.681, 6.113], [-0.798, 2.681, 6.113], [-12.17, -3.981, 6.113], [-11.719, 2.088, 5.836], [-5.06, 2.088, 5.836], [-16.432, -4.574, 5.836], [-8.134, -2.954, 6.345], [-3.42, 3.707, 6.345], [-14.792, -2.954, 6.345], [-9.911, -1.38, 6.524], [-5.198, 5.281, 6.524], [-16.57, -1.38, 6.524], [-12.407, -1.968, 7.447], [-5.748, -1.968, 7.447], [-19.065, -1.968, 7.447], [-13.368, 0.835, 7.76], [-6.71, 0.835, 7.76], [-18.082, -5.827, 7.76], [-9.189, 0.504, 8.471], [-2.531, 0.504, 8.471], [-15.848, 0.504, 8.471], [-11.014, 2.1, 8.751], [-4.355, 2.1, 8.751], [-15.727, -4.562, 8.751], [-7.586, -2.668, 8.802], [-2.872, 3.994, 8.802], [-14.244, -2.668, 8.802], [-11.569, -3.721, 8.902], [-6.855, 2.941, 8.902], [-18.227, -3.721, 8.902], [-10.061, -1.806, 9.015], [-5.347, 4.856, 9.015], [-16.719, -1.806, 9.015], [-11.854, -0.194, 9.291], [-5.196, -0.194, 9.291], [-18.512, -0.194, 9.291], [-7.732, -0.575, 10.049], [-3.018, 6.087, 10.049], [-14.39, -0.575, 10.049], [-8.642, 2.157, 10.411], [-2.009, 2.169, 10.446], [-13.358, -4.494, 10.385], [-11.152, 1.794, 11.152], [-4.485, 1.814, 11.173], [-15.863, -4.884, 11.158], [-11.011, -3.237, 11.415], [-6.266, 3.455, 11.37], [-17.659, -3.253, 11.356], [-9.517, -1.322, 11.525], [-4.796, 5.425, 11.579], [-16.183, -1.317, 11.542], [-6.822, -2.375, 11.56], [-2.137, 4.297, 11.613], [-13.515, -2.382, 11.586], [-12.021, -0.514, 11.682], [-5.345, -0.486, 11.641], [-18.653, -0.517, 11.641], [-7.151, 1.136, 12.019], [-0.512, 1.085, 12.014], [-13.852, 1.086, 11.985], [-9.692, 0.732, 12.787], [-3.118, 0.795, 12.879], [-16.344, 0.743, 12.774], [-8.596, -3.122, 12.955], [-3.95, 3.682, 13.029], [-15.322, -3.09, 12.979], [-11.219, -3.592, 13.826], [-6.478, 3.174, 13.79], [-17.796, -3.622, 13.786], [-6.247, -1.839, 14.081], [-1.5, 4.7, 14.114], [-12.927, -1.939, 14.156], [-11.242, -0.315, 14.489], [-4.584, -0.302, 14.68], [-17.824, -0.543, 14.852], [-8.692, -1.05, 14.233], [-4.095, 5.589, 14.559], [-15.498, -1.138, 14.414], [-7.371, 0.93, 14.427], [-0.653, 0.797, 14.393], [-14.002, 0.764, 14.367], [-9.146, 2.58, 14.809], [-2.396, 2.488, 14.729], [-13.766, -4.224, 14.615], [-11.519, 1.942, 15.034], [-4.778, 2.031, 15.014], [-16.066, -4.862, 14.928], [-12.176, -2.659, 16.681], [-13.897, -0.764, 16.612], [-16.938, -3.803, 16.933], [-15.825, 1.106, 16.874], [-18.922, -2.097, 16.767], [-21.567, -5.338, 17.066], [-20.944, -0.34, 16.843], [-23.848, -3.501, 16.996], [-26.51, -6.931, 16.71], [-26.088, -1.895, 16.715], [-10.662, 2.599, 17.214], [-10.023, -2.116, 15.785], [-11.128, -0.089, 16.923], [-14.58, -3.2, 16.632], [-13.253, 1.592, 16.935], [-16.402, -1.382, 16.709], [-19.268, -4.585, 16.793], [-18.373, 0.343, 17.057], [-21.382, -2.85, 16.697], [-24.128, -6.029, 16.812], [-23.417, -1.124, 16.654], [-26.219, -4.413, 16.909], [-9.727, -1.139, 18.813], [-11.964, 0.965, 18.988], [-14.92, -2.145, 18.842], [-14.862, 2.676, 18.78], [-17.009, -0.326, 18.951], [-20.004, -3.445, 18.87], [-17.778, -5.235, 18.894], [-22.28, -1.692, 18.837], [-24.983, -4.745, 18.973], [-22.738, -6.564, 18.899], [-27.393, -2.912, 18.914], [-12.531, 3.322, 18.62], [-12.349, -1.458, 18.839], [-17.293, 2.081, 18.8], [-14.416, 0.275, 18.863], [-17.492, -2.723, 18.95], [-20.194, -5.932, 18.947], [-19.656, -0.991, 18.912], [-22.477, -4.1, 19.015], [-25.22, -7.17, 18.821], [-24.861, -2.29, 18.867], [-9.431, 1.244, 18.869], [-11.126, -2.511, 20.93], [-13.472, -0.694, 20.93], [-16.22, -3.722, 20.93], [-15.819, 1.123, 20.93], [-18.566, -1.905, 20.93], [-21.314, -4.933, 20.93], [-20.913, -0.088, 20.93], [-23.66, -3.116, 20.93], [-26.408, -6.145, 20.93], [-26.007, -1.3, 20.93], [-10.724, 2.334, 20.93], [-8.579, -1.905, 20.93], [-10.925, -0.088, 20.93], [-13.673, -3.117, 20.93], [-13.272, 1.728, 20.93], [-16.019, -1.3, 20.93], [-18.767, -4.328, 20.93], [-18.366, 0.517, 20.93], [-21.113, -2.511, 20.93], [-23.861, -5.539, 20.93], [-23.46, -0.694, 20.93], [-26.208, -3.722, 20.93], [-9.752, -0.997, 22.985], [-12.098, 0.82, 22.985], [-14.846, -2.208, 22.985], [-14.445, 2.637, 22.985], [-17.192, -0.391, 22.985], [-19.94, -3.419, 22.985], [-17.594, -5.236, 22.985], [-22.287, -1.602, 22.985], [-25.034, -4.631, 22.985], [-22.688, -6.448, 22.985], [-27.381, -2.814, 22.985], [-11.898, 3.242, 22.985], [-12.299, -1.602, 22.985], [-16.992, 2.031, 22.985], [-14.645, 0.214, 22.985], [-17.393, -2.814, 22.985], [-20.141, -5.842, 22.985], [-19.74, -0.997, 22.985], [-22.487, -4.025, 22.985], [-25.235, -7.053, 22.985], [-24.834, -2.208, 22.985], [-9.551, 1.426, 22.985]]}, "run_times": ["search of a film's placings with PET-MAD (184 atoms): 356 s on 16 vCPUs (AMD EPYC).", "r²SCAN+rVV10 relaxation of a slab, 5 runs (88 to 184 atoms): 69 to 2,311 s each on 16 vCPUs (AMD EPYC)."]}